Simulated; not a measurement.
{"formula": "Co3B7O13Br", "space_group": "F222", "property": "altermagnetism and spin splitting", "method": {"name": "r²SCAN+U (U = 2.3 eV on Co)", "program": "dft", "known_error": "Its classing of a given order agreed with a second analysis for all 137 antiferromagnets in our tests, so it is as sure as the calculated order and structure."}, "notes": ["The remaining notes are on the crystal's structure and ground state.", "In our tests on oxides, the gap in r²SCAN with a U missed measured ones by 0.5 eV on average, and was about as often too wide as too narrow.", "r²SCAN+U can choose the wrong magnetic order, or give one to a crystal that really has none.", "With a U, an order of the d orbitals can distort a crystal far more than it really does."], "caution": "The crystal's structure or ground state is in some doubt; see the notes after the results.", "values": {"is_altermagnet": false, "largest_spin_moment_within_a_sphere_μB": 2.6}, "structure": {"cell": {"a": 12.067, "b": 12.085, "c": 12.095}, "sites": [["Co", "8e", 0.2411, 0, 0], ["Co", "8f", 0, 0.2646, 0], ["Co", "8g", 0, 0, 0.242], ["B", "8h", 0.25, 0.25, 0.0002], ["B", "8i", 0.25, 0.5004, 0.25], ["B", "8j", 0.0003, 0.25, 0.25], ["B", "16k", 0.17, 0.1693, 0.33], ["B", "16k", 0.1695, 0.1704, 0.8304], ["O", "4c", 0.25, 0.25, 0.25], ["O", "4d", 0.25, 0.25, 0.75], ["O", "16k", 0.0697, 0.1532, 0.7694], ["O", "16k", 0.0702, 0.2304, 0.3469], ["O", "16k", 0.1528, 0.0695, 0.269], ["O", "16k", 0.1525, 0.2311, 0.9304], ["O", "16k", 0.2304, 0.0702, 0.847], ["O", "16k", 0.2309, 0.1525, 0.4301], ["Br", "4a", 0, 0, 0], ["Br", "4b", 0, 0, 0.5]], "relaxed_in": "r²SCAN+U (U = 2.3 eV on Co)", "starting_structure": "a calculated one from the Materials Cloud three-dimensional crystals database, as copied in the data set Massive Atomic Diversity"}, "ground_state": {"method": "r²SCAN+U", "program": "dft", "energy_above_hull_meV_per_atom": 9, "magnetic_order": "antiferromagnetic"}, "notes_on_the_results": {"notes": ["In the calculated order, spins are opposed in half of the Co1–Co3 pairs at 4.13 Å and in half of the Co2–Co3 pairs at 4.22 Å. An element's sites are numbered as they come in the structure. The real crystal's pattern can be another.", "It isn't an altermagnet, since no symmetry takes one spin's atoms to the other's, though its moments cancel. None of the orders that were searched is one.", "The remaining notes are on the crystal's structure and ground state.", "The crystal's relaxation began in space group F-43c with 48 atoms in the primitive cell, and didn't keep that symmetry.", "The crystal lies 9 meV per atom above another structure of this formula, in space group Pca2_1."]}}